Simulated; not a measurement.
{"formula": "Cs2PaSI5", "space_group": "I4mm", "property": "spin–orbit splittings at the band edges", "method": {"name": "r²SCAN with spin–orbit coupling", "program": "dft", "known_error": "In our tests on 11 semiconductors with no atom heavier than tellurium, r²SCAN's split-off energies were typically 5% under the measured ones (in Carrier and Wei, arXiv:cond-mat/0403409), while its gaps are usually too narrow, and its spin splittings have had only one test against measurement (Sakano et al., arXiv:1205.3005)."}, "notes": ["The bands, and so the gap, were made self-consistent with spin–orbit coupling, with no atom moved.", "Coordinates of k are in the reciprocal axes of the conventional cell.", "The remaining notes are on the crystal's structure and ground state.", "Few compounds of Pa have been made, so a missing competing phase is likelier than usual.", "Where empty 5f levels set the gap, that in r²SCAN+rVV10 can be far narrower than a hybrid functional's, and we haven't tested it against measurement.", "With spin–orbit coupling a gap in r²SCAN+rVV10 is usually too narrow, so it needn't be nearer the real one than the gap without."], "structure": {"cell": {"a": 8.274, "c": 11.433}, "sites": [["Cs", "4b", 0, 0.5, 0], ["Pa", "2a", 0, 0, 0.2323], ["S", "2a", 0, 0, 0.0234], ["I", "2a", 0, 0, 0.4973], ["I", "8c", 0.2437, 0.2437, 0.7511]], "relaxed_in": "r²SCAN+rVV10", "starting_structure": "a calculated one from the Alexandria database"}, "values": {"r²SCAN_gap_without_the_coupling_eV": 1.87, "r²SCAN_gap_with_the_coupling_eV": 1.57, "valence_top_at": "near k = (0.08, 0, 0)", "conduction_bottom_at": "near k = (0.42, 0.42, 0)", "valence_spin_splitting_meV": 20, "valence_spin_splitting_coefficient_α_eV_Å": 0.08, "conduction_spin_splitting_meV": 9, "conduction_spin_splitting_coefficient_α_eV_Å": 0.06}, "ground_state": {"method": "r²SCAN+rVV10", "program": "dft", "energy_above_hull_meV_per_atom": 12, "magnetic_order": "none"}, "notes_on_the_results": {"notes": ["Without the coupling, neither edge is a threefold level that lies clear of the other bands, so no split-off energy is given.", "Spins at the valence edge: the band's two branches lie 20 meV apart. The edge lies 0.063 Å⁻¹ from Γ, where time reversal makes them meet, and 11 meV higher than the band there. Near Γ they part by 2αk, with a linear coefficient α of 0.08 eV Å across [0 0 1] and next to nothing along it. The two branches carry next to no spin.", "Spins at the conduction edge: the band's two branches lie 9.3 meV apart. The edge lies 0.089 Å⁻¹ from the zone-boundary point k = (0.5, 0.5, 0), where time reversal makes them meet, and 2.5 meV lower than the band there. Near that point they part by 2αk, with a linear coefficient α of 0.06 eV Å across [0 0 1] and next to nothing along it. The spins circle round the point at right angles to k, in Rashba's pattern. Their component along any one axis makes up at most 50% of their squared length, with each direction of k weighted by its splitting squared. Rashba's pattern makes up 100% of the spins' squared length, with the same weights."]}, "run_times": {"this_property": ["r²SCAN single point, 2 runs (9 atoms): 6 s (3×3×3 k-mesh) and 11 s (5×5×5 k-mesh) on 4 vCPUs (AMD EPYC).", "r²SCAN single point with band energies, 2 runs (9 atoms, 3×3×3 k-mesh): 7 s (bands at 3 k-points) and 14 s (bands at 37 k-points) on 4 vCPUs (AMD EPYC).", "r²SCAN+SOC single point with band energies (9 atoms, 3×3×3 k-mesh, with a search for the band edges over many further k-points): 49 s on 16 vCPUs (Intel Xeon).", "Together these used 16 vCPU-minutes."]}}